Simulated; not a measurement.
{"formula": "RaVF6", "space_group": "C2/m", "property": "a calculation that gave no result", "of": {"calculation": "magnetocrystalline anisotropy", "settings": {"functional": "r2SCAN", "self-consistent": false}}, "method": {"name": "magnetocrystalline anisotropy, for the crystal as relaxed in r²SCAN+U (U = 1 eV on V)", "program": "dft"}, "notes": ["The remaining notes are on the crystal's structure and ground state.", "Nearly all the compounds of Ra from which the hull is built are copies of like elements' compounds, so a missing competing phase is likelier than usual.", "In our tests on five chlorides and bromides, the gap in r²SCAN with a U was up to 1.5 eV too narrow. We have tested no fluoride, whose gap may be several eV too narrow.", "r²SCAN+U can choose the wrong magnetic order, or give one to a crystal that really has none.", "A U can give moments to a compound with one d electron that really has none, as it does the metal SrVO₃, and VO₂, whose ions really pair.", "With a U, an order of the d orbitals can distort a crystal far more than it really does."], "caution": "The crystal's structure or ground state is in some doubt; see the notes after the results.", "structure": {"cell": {"a": 6.563, "b": 7.573, "c": 4.913, "beta": 102.5}, "sites": [["Ra", "2a", 0, 0, 0], ["V", "2d", 0, 0.5, 0.5], ["F", "4i", 0.2338, 0, 0.5776], ["F", "8j", 0.0918, 0.3286, 0.7628]], "relaxed_in": "r²SCAN+U (U = 1 eV on V)", "starting_structure": "a calculated one, made by putting other elements into a structure from the Materials Project or the Crystallography Open Database, with its cell estimated from like compounds, by learned potentials and a fit to DFT's volumes"}, "ground_state": {"method": "r²SCAN+U", "program": "dft", "energy_above_hull_meV_per_atom": 0, "magnetic_order": "ferromagnetic", "kind_of_order_is_decided_in_this_method": false}, "notes_on_the_results": {"notes": ["The anisotropy is not settled, since second variation couldn't be solved, and self-consistent runs alone aren't made for an order of so low a symmetry. The finest k-mesh has 128 points, with a smearing of 0.05 eV.", "The remaining notes are on the crystal's structure and ground state.", "The crystal's structure is within 0.1 Å of space group R-3m.", "The crystal's relaxation began in space group R-3m with 8 atoms in the primitive cell, and didn't keep that symmetry.", "The magnetic order is undecided, since the lowest states are too close to rank with confidence.", "The gap depends on the order: in r²SCAN+U and on the same k-points, another state, with opposed spins and no net moment, has a gap that is 0.09 eV wider."]}, "run_times": {"this_calculation": ["r²SCAN single point with force-theorem magnetic anisotropy, stopped by an error (8 atoms, 80 k-points, spin-polarised): 13 s on 16 vCPUs (Intel Xeon).", "r²SCAN single point, 2 runs (8 atoms, spin-polarised): 13 s (80 k-points) and 17 s (128 k-points) on 4 vCPUs (AMD EPYC).", "pymatgen, Ewald sums of magnetic dipoles: 1 s on 4 vCPUs (AMD EPYC).", "Together these used 5.5 vCPU-minutes."]}}